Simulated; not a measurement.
{"formula": "MgSb2Te4", "space_group": "R-3m", "property": "lattice thermal conductivity", "of": {"temperature_K": 300}, "method": {"name": "the phonons' Boltzmann equation with three-phonon, four-phonon and isotope scattering, and wave-like tunnelling between branches, on forces from r²SCAN+rVV10", "program": "The DFT code, phono3py 4.13 and FourPhonon 1.3, with our own scripts for the force constants", "known_error": "In our test of r²SCAN+rVV10 near 300 K on 14 crystals of layers or chains, and none of molecules, it was typically a factor of 1.4 from the measured value, and mostly too high."}, "notes": ["The crystal is taken as perfectly ordered, and any mixing of its elements on one kind of site, as in a solid solution, would usually lower the conductivity, and greatly if their masses differ widely.", "The conductivity is a mean over directions, for the perfect lattice as it is at 0 K, whether or not that survives to this temperature.", "The force constants were fitted to the forces in 114 randomly displaced supercells, with Born charges found by perturbation theory with r²SCAN.", "Across weak bonds the value is the least sure: in three layered crystals, other random supercells moved it by 11 to 24%, and the ratio of the best direction to the worst by up to 37%.", "The strongest bonds set the cubic forces' share, which says little of a loosely held atom.", "The carriers' medians are weighted by the heat that each mode carries, and that of the free path needn't be the product of the other two. These medians follow whichever modes still carry the heat, so more scattering can raise them.", "The carriers' speed along a direction is only its part that way, and the figures that name no direction are of the mean.", "Branches are counted from the lowest at each wavevector.", "The phonons' mesh has 1,521 wavevectors, and a listed mode's share of the heat is that of all its equivalent wavevectors together. The modes nearest Γ also stand for the longer waves that the mesh misses, so their shares, and those of the lowest frequencies, depend on the mesh.", "Tunnelling between branches is in the conductivity, and is left out of the shares of the heat and of the medians.", "An element's sites are numbered in the order in which the structure lists them.", "Wavevectors q are in the reciprocal axes of the conventional cell.", "The values leave out spin–orbit coupling.", "The remaining notes are on the crystal's structure and ground state.", "The ground state's two gaps alone don't show whether spin–orbit coupling has inverted the bands.", "Without spin–orbit coupling, a narrow gap in r²SCAN+rVV10 of a compound of Sb, Te, Hg or Tl can be too wide as well as too narrow.", "With spin–orbit coupling a gap in r²SCAN+rVV10 is usually too narrow, unless the bands are inverted, so it needn't be nearer the real one than the gap without."], "values": {"conductivity_W_per_m_K": 1.6, "conductivity_by_axis_W_per_m_K": {"a": 2.0, "b": 2.0, "c": 0.69}, "isotopically_pure_conductivity_W_per_m_K": 1.6, "conductivity_in_100_nm_grains_W_per_m_K": 1.2, "conductivity_by_axis_within_one_100_nm_grain_W_per_m_K": {"a": 1.6, "b": 1.6, "c": 0.46}, "frequency_below_which_heat_is_carried_in_100_nm_grains_cm-1": {"50%": 45, "90%": 94}, "percent_of_heat_by_the_lowest_three_branches_in_100_nm_grains": 59, "lattice_thermal_diffusivity_mm2_per_s": 1.2, "isochoric_heat_capacity_MJ_per_m3_K": 1.3, "heat_carriers": {"median_free_path_nm": 14, "median_speed_km_per_s": 1.5, "median_lifetime_ps": 9.6, "percent_of_heat_capacity_that_carries_half_the_heat": 2.2}, "heat_carriers_along_the_best_direction": {"median_speed_km_per_s": 1.1, "median_lifetime_ps": 8.7, "percent_of_heat_capacity_that_carries_half_the_heat": 1.7}, "heat_carriers_along_the_worst_direction": {"median_speed_km_per_s": 0.83, "median_lifetime_ps": 32, "percent_of_heat_capacity_that_carries_half_the_heat": 0.19}, "frequency_below_which_heat_is_carried_cm-1": {"50%": 37, "90%": 83}, "percent_of_heat_by_frequency_cm-1": {"0 to 20": 22, "20 to 40": 33, "40 to 60": 25, "60 to 80": 9, "80 to 100": 4, "100 to 120": 4, "over 120": 3}, "percent_of_heat_by_branch": {"1": 24, "2": 19, "3": 24, "4": 6, "5": 6, "6": 5, "7 to 21": 15}, "modes_that_carry_the_most_heat": [{"branch": 3, "at": "q = (0, 1/13, 1/3)", "equivalent_wavevectors": 6, "frequency_cm-1": 24, "speed_km_per_s": 3.2, "lifetime_ps": 34, "percent_of_heat": 3.6}, {"branch": 3, "at": "q = (1/13, 0, 0)", "equivalent_wavevectors": 6, "frequency_cm-1": 24, "speed_km_per_s": 3.4, "lifetime_ps": 23, "percent_of_heat": 3.0}, {"branch": 3, "at": "q = (0, 0, 1/3)", "equivalent_wavevectors": 2, "frequency_cm-1": 7, "speed_km_per_s": 2.5, "lifetime_ps": 340, "percent_of_heat": 2.5}, {"branch": 3, "at": "q = (0, 1/13, 2/3)", "equivalent_wavevectors": 6, "frequency_cm-1": 25, "speed_km_per_s": 2.7, "lifetime_ps": 36, "percent_of_heat": 2.1}, {"branch": 2, "at": "q = (1/13, 0, 1/3)", "equivalent_wavevectors": 6, "frequency_cm-1": 13, "speed_km_per_s": 1.9, "lifetime_ps": 58, "percent_of_heat": 2.1}, {"branch": 3, "at": "q = (1/13, 0, 1/3)", "equivalent_wavevectors": 6, "frequency_cm-1": 26, "speed_km_per_s": 3.0, "lifetime_ps": 20, "percent_of_heat": 1.8}, {"branch": 2, "at": "q = (1/13, 0, 2/3)", "equivalent_wavevectors": 6, "frequency_cm-1": 14, "speed_km_per_s": 1.6, "lifetime_ps": 86, "percent_of_heat": 1.7}, {"branch": 1, "at": "q = (1/13, 0, 1/3)", "equivalent_wavevectors": 6, "frequency_cm-1": 12, "speed_km_per_s": 1.6, "lifetime_ps": 66, "percent_of_heat": 1.7}], "heat_capacity_weighted_anharmonic_linewidth_percent_of_frequency": 3.8, "cubic_forces_at_classical_thermal_displacements_percent_of_harmonic": 23, "four_phonon_percent_of_heat_carrying_phonons_scattering": 9, "tunnelling_percent_of_conductivity": 10}, "structure": {"cell": {"a": 4.28, "c": 41.26}, "sites": [["Mg", "3a", 0, 0, 0], ["Sb", "6c", 0, 0, 0.4224], ["Te", "6c", 0, 0, 0.1295], ["Te", "6c", 0, 0, 0.2936]], "relaxed_in": "r²SCAN+rVV10", "starting_structure": "a calculated one from the Alexandria database"}, "ground_state": {"method": "r²SCAN+rVV10", "program": "dft", "energy_above_hull_meV_per_atom": 14, "magnetic_order": "none"}, "notes_on_the_results": {"notes": ["The conductivity would be 11% higher without four-phonon scattering, and 1% lower in the relaxation-time approximation.", "Our own correction for the longest sound waves, which phono3py's mesh samples poorly, gives 6% of the conductivity.", "The grains' walls are taken to scatter every phonon. The conductivity in grains includes 0.15 W/(m K) of tunnelling, which was calculated again with the walls' scattering added to the modes' widths. The values by axis within one grain include tunnelling.", "Tunnelling isn't calculated again for the mean values without four-phonon scattering and with one isotope of each element, but is held at 0.16 W/(m K).", "By the fitted force constants, the lowest optical mode at Γ is 33 cm⁻¹, moving the atoms mostly perpendicular to c, with 51% of its kinetic energy on Sb and 49% on Te (39% on Te1 and 11% on Te2); and the lowest mode of the waves that double the cell, at q = (0, 0, 3/2), is 16 cm⁻¹, moving the atoms mostly perpendicular to c, with 59% of its kinetic energy on Te (29% on Te1 and 29% on Te2) and 38% on Sb. Under 40 cm⁻¹ the fit can be off by tens of cm⁻¹, and can hide a weak instability. A mode can be low because its atoms are heavy, so these shares needn't show which atom is held most loosely.", "A separate calculation of its harmonic spectrum, by frozen waves, found no imaginary mode at its own wavevectors."]}, "run_times": {"this_property": ["Drawing of randomly displaced supercells: 1 s on 4 vCPUs (Intel Xeon).", "r²SCAN+rVV10 single point, 114 runs: from 7 s (21 atoms, 16 k-points) to 24 s (35 atoms, 24 k-points) on 16 vCPUs (AMD EPYC), summing to 21 min.", "r²SCAN+rVV10 single point, 4 runs (35 atoms, 4 k-points): 16 to 21 s each on 4 vCPUs (AMD EPYC), summing to 73 s.", "r²SCAN DFPT permittivity and Born charges with their ground state (7 atoms, 196 k-points, further k-points of its own for the field's response): 38 s on 16 vCPUs (AMD EPYC).", "phono3py and FourPhonon, phonon Boltzmann transport with three-phonon scattering and randomly sampled four-phonon processes, after a fit of force constants to given forces (7 atoms, 1,521 three-phonon q-points): 7.0 min on 16 vCPUs (AMD EPYC).", "Together these used 7.8 vCPU-hours."]}}